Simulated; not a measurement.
{"series": "Capture at the levels of Ge_Al–Y_Al in wurtzite AlN", "what_changes": "the charge", "about": "These values are gathered from the members' own records, and the series may have further members that aren't given here. A pair of members is compared in the methods that have both. The methods disagree on it if two put it in opposite orders, each by more than any stated margin, and it's otherwise too close to tell if one is within that margin. Signs are counted likewise. A percentage is null where the mean size is within the margin. Agreement between methods doesn't show that they're right.", "quantities": [{"quantity": "the level above the valence band, in eV", "methods_and_checks": ["DFT, in supercells of 120 to 224 sites, with the screened hybrid HSE06, r²SCAN with 1/ε∞ of exact exchange (DD-r²SCAN), the middle-range hybrid HISS and plain r²SCAN. Each has its own band edges and its own curves, along the line between the two charges' minima. A small v is a vacancy. HSE06's levels passed their lab check, missing 55 measured ones, mostly in Si, Ge and GaN, by 0.13 eV on average (10% of the gap), while HISS's and r²SCAN's failed it. HSE06's differences within a host missed by 0.14 eV, nearly their own mean size, its only three in oxides were about 0.4 eV too shallow, and no gate oxide or silicon nitride was checked."], "members": [{"member": "(+1/0)", "note": "0 is never the stable charge.", "HSE06": 4.84, "DD-r²SCAN": 5.36, "HISS": 5.47, "r²SCAN": 4.19}, {"member": "(-1/-2)", "note": "It's outside the gap in r²SCAN.", "HSE06": 5.54, "DD-r²SCAN": 6.1, "HISS": 6.16, "r²SCAN": 4.95}], "agreement": {"margin": 0.03, "all methods": {"on_each_member's_sign": {"disagree": 0}, "on_each_pair's_order": {"disagree": 0}}, "DD-r²SCAN against HSE06": {"on_each_member's_sign": {"disagree": 0}, "on_each_pair's_order": {"disagree": 0}, "mean_difference": 0.54, "mean_absolute_difference_as_percent_of_the_mean_size": 10.4, "mean_absolute_difference_in_changes_between_members_as_percent_of_their_mean_size": 5.7}, "HISS against HSE06": {"on_each_member's_sign": {"disagree": 0}, "on_each_pair's_order": {"disagree": 0}, "mean_difference": 0.625, "mean_absolute_difference_as_percent_of_the_mean_size": 12.0, "mean_absolute_difference_in_changes_between_members_as_percent_of_their_mean_size": 1.4}, "r²SCAN against HSE06": {"on_each_member's_sign": {"disagree": 0}, "on_each_pair's_order": {"disagree": 0}, "mean_difference": -0.62, "mean_absolute_difference_as_percent_of_the_mean_size": 11.9, "mean_absolute_difference_in_changes_between_members_as_percent_of_their_mean_size": 8.6}}}, {"quantity": "the mean of the two charges' relaxation energies, in eV", "methods_and_checks": ["DFT, in supercells of 120 to 224 sites, with the screened hybrid HSE06, r²SCAN with 1/ε∞ of exact exchange (DD-r²SCAN), the middle-range hybrid HISS and plain r²SCAN. Each has its own band edges and its own curves, along the line between the two charges' minima. A small v is a vacancy. These missed their lab check: 20 in HSE06, mostly in GaN, were too large by 0.17 eV on average (53% of their mean), as an offset and not a factor, though changes within a host were good to 28%."], "members": [{"member": "(+1/0)", "note": "0 is never the stable charge. HSE06's and r²SCAN's rest on an extended curve.", "HSE06": 1.35, "DD-r²SCAN": 1.44, "HISS": 1.44, "r²SCAN": 1.34}, {"member": "(-1/-2)", "HSE06": 0.73, "DD-r²SCAN": 0.78, "HISS": 0.79, "r²SCAN": 0.73}], "agreement": {"margin": 0.03, "all methods": {"on_each_member's_sign": {"disagree": 0}, "on_each_pair's_order": {"disagree": 0}}, "DD-r²SCAN against HSE06": {"on_each_member's_sign": {"disagree": 0}, "on_each_pair's_order": {"disagree": 0}, "mean_difference": 0.07, "mean_absolute_difference_as_percent_of_the_mean_size": 6.7, "mean_absolute_difference_in_changes_between_members_as_percent_of_their_mean_size": 6.5}, "HISS against HSE06": {"on_each_member's_sign": {"disagree": 0}, "on_each_pair's_order": {"disagree": 0}, "mean_difference": 0.075, "mean_absolute_difference_as_percent_of_the_mean_size": 7.2, "mean_absolute_difference_in_changes_between_members_as_percent_of_their_mean_size": 4.8}, "r²SCAN against HSE06": {"on_each_member's_sign": {"disagree": 0}, "on_each_pair's_order": {"disagree": 0}, "mean_difference": -0.005, "mean_absolute_difference_as_percent_of_the_mean_size": 0.5, "mean_absolute_difference_in_changes_between_members_as_percent_of_their_mean_size": 1.6}}}, {"quantity": "the classical barrier to capturing an electron, in eV, where the level is in the gap and the curves give one under 2.5", "methods_and_checks": ["DFT, in supercells of 120 to 224 sites, with the screened hybrid HSE06, r²SCAN with 1/ε∞ of exact exchange (DD-r²SCAN), the middle-range hybrid HISS and plain r²SCAN. Each has its own band edges and its own curves, along the line between the two charges' minima. A small v is a vacancy. These missed their lab check: half of 16 in HSE06 were 0.12 to 2.3 eV where the measured activation energy is under 0.09, so a high one doesn't show that the real capture is slow."], "members": [{"member": "(+1/0)", "note": "0 is never the stable charge. HSE06's, HISS's and r²SCAN's rest on an extended curve.", "HSE06": 0.06, "DD-r²SCAN": 0.0, "HISS": 0.01, "r²SCAN": 0.07}, {"member": "(-1/-2)", "DD-r²SCAN": 0.02, "HISS": 0.03}]}]}